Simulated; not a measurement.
{"formula": "TaNb2O7F", "space_group": "Cmmm", "property": "large polarons", "method": {"name": "r²SCAN, by Fröhlich's model and Feynman's solution of it, from the band masses, the Born charges and the vibrations at Γ", "program": "dft", "known_error": "In our tests on six simple semiconductors and halides, the electrons' coupling lay within 20% of the value that follows from measurements in five (listed by Devreese, arXiv:cond-mat/0004497) and was half of it in CuCl (whose measured phonon we took from memory), and holes, edges of d or f bands and compounds of Pb, Bi or Po weren't tested."}, "notes": ["The values leave out spin–orbit coupling.", "The remaining notes are on the crystal's structure and ground state.", "The gap in r²SCAN is typically 20 to 30% too narrow, by our tests."], "caution": "Some of these results are doubtful; see the notes after them.", "values": {"electron_frohlich_coupling": null, "electron_polaron_binding_meV": null, "electron_polaron_mass_m_e": null, "hole_frohlich_coupling": null, "hole_polaron_binding_meV": null, "hole_polaron_mass_m_e": null, "mean_longitudinal_polar_phonon_meV": null}, "structure": {"cell": {"a": 6.454, "b": 10.718, "c": 3.841}, "sites": [["Ta", "2a", 0, 0, 0], ["Nb", "4i", 0, 0.3018, 0], ["O", "2d", 0, 0, 0.5], ["O", "4j", 0, 0.315, 0.5], ["O", "8p", 0.1911, 0.1461, 0], ["F", "2b", 0.5, 0, 0]], "relaxed_in": "r²SCAN", "starting_structure": "a calculated one, made by putting other elements into a structure from the Materials Project or the Crystallography Open Database and relaxing it with the learned potential PET-OMat"}, "ground_state": {"method": "r²SCAN", "program": "dft", "energy_above_hull_meV_per_atom": 9, "magnetic_order": "none"}, "notes_on_the_results": {"notes": ["A vibration at Γ is imaginary, at 227i cm⁻¹, so the crystal would distort. That vibration's kinetic energy is 56% O and 38% Nb. The model can't be solved with that vibration. ε∞, which doesn't depend on the vibrations, is 5.73."]}, "run_times": {"this_property": ["r²SCAN DFPT Γ-point phonons, permittivity and Born charges with their ground state (11 atoms, 120 k-points, further k-points of its own for the field's response): 23 s on 16 vCPUs (AMD EPYC).", "r²SCAN single point with band energies (11 atoms, 72 k-points, bands at 197 k-points): 7 s on 16 vCPUs (AMD EPYC).", "r²SCAN single point with band energies, 4 runs (11 atoms, 72 k-points): from 8 s (bands at 1 k-point) to 11 s (bands at 56 k-points) on 4 vCPUs (AMD EPYC), summing to 39 s.", "Together these used 11 vCPU-minutes."]}}